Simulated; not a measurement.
{"property": "binding energies and charge levels of a defect pair", "host": "silicon", "formula": "Si", "space_group": "Fd-3m", "defect": "C on a site of Si next to an interstitial O", "symbol": "C_Si–O_i", "method": "The defects' values and the gaps are calculated by DFT, and not measured. The main ones are the hybrid HSE06's, with r²SCAN's beside them where those were obtained. The program is the DFT code, a plane-wave PAW code, at 420 eV, with one mean-value k-point in each supercell. In every functional the cell is held at r²SCAN's lattice, and the host's sites and the distances between them are r²SCAN's. At each charge r²SCAN relaxed many starts in the small cell (sites, bonds made or broken, spins and random moves), and the best of those in the main cell. HSE06 then relaxed the best few at the charges that might be stable, with further starts where a carrier might settle on one atom. In the main cell the lowest states' energies add r²SCAN's change from that k-point to a 2×2×2 mesh. Charged cells have Kumagai and Oba's correction (Phys. Rev. B 89, 195205), by our own code, with the static permittivity. Band edges are the perfect crystal's in the same functional, a hybrid's from a coarse mesh plus r²SCAN's change to a fine one, and they aren't shifted to the measured gap. As a check of the size, r²SCAN's lowest structures were relaxed again in the large cell. There is no spin–orbit coupling, dispersion term or vibrational energy. Each run's spin is collinear and fixed. Open shells with no net spin were tried only on dangling bonds in a covalent crystal, or where some moments had turned over by themselves. Holes on separate anions were mostly tried only with parallel spins, so their net spin is undecided.", "known_error": "Against 60 measured levels of pairs, most of them in Si and none a deep one in an oxide, this method's HSE06 missed by 0.09 eV on average and by at most 0.42, so close levels or spins may be in the wrong order, and 14 of the 60 came out metastable or at or beyond a band's edge. Against 18 measured binding energies HSE06 missed by 0.21 eV on average and by at most 0.74, nearly always binding too strongly. Other functionals' values weren't checked against measurements. Levels in wide-gap oxides and nitrides are probably less sure, since they move with the share of exact exchange. The large cell moved about 95% of r²SCAN's levels and bindings by 0.09 eV or less, though it tends to move a layered host's further. Searching 61 defects again, with three times the random moves, found a lower state in HSE06 for 5 of them, by 0.2 to 0.5 eV, and at 7 of 183 stable charges.", "definitions": "The two parts are nearest neighbours of their kinds of site, and an interstitial lies beside its partner or on an atom beside it. A binding energy is the separate parts' energy less the pair's, so it's positive where they attract. At a fixed charge the parts share it in the cheapest way that their counted states allow, which may leave a hole (h⁺) or an electron (e⁻) to the crystal. At a given Fermi level each has its own stable charge, and electrons come and go at that level. A neutral defect is the lowest of its neutral state and its charged ones with their carriers given to the crystal, at the band's edge or self-trapped. Each charge has the lowest sites, shape and spin that were found for it, so a level may join states on unlike sites. Levels are thermodynamic. Stable charges, structures and unlabelled values are HSE06's. A level at or just beyond an edge is of a localised state, and may lie inside the real gap, above all where HSE06's is too narrow. Another functional's values are for the same charges, from its own valence band, and may lie outside its own gap. They're left out where no such state was obtained in it, or its lowest isn't counted. A state isn't counted if a carrier has over 30% of its weight spread on the far half of the atoms, so shallow, hydrogen-like levels are missing, and such a donor or acceptor shows as charged across the gap. Nor is one in which the host breaks down at an extreme charge, by joining its anions with more holes than the parts bring or by further atoms leaving their sites, though most that have a milder charge's shape do count, as do most pairs with v_O at +2. Such states weren't searched in full. A state's energy is its cell's less the perfect cell's, with its electrons exchanged at the valence band's top and no reservoir for its atoms. Its nearest atoms are in Å from its middle. An atom's moment is the spin in its share of the cell, which can be a neighbour's dangling bond's. A small v is a vacancy.", "notes_with_values_in_HSE06_unless_they_name_another_method": [], "band_gap_eV": {"HSE06": 1.14, "r2SCAN": 0.77}, "binding_energies": {"at_fixed_charge": [{"reaction": "C_Si(0) + O_i(0) → C_Si–O_i(0)", "binding_eV": {"HSE06": 0.56, "r2SCAN": 0.57, "r2SCAN_in_the_large_cell": 0.55}}], "by_fermi_level_in_HSE06": [{"fermi_level": "the valence band's top", "reaction": "C_Si(0) + O_i(0) → C_Si–O_i(0)", "binding_eV": {"HSE06": 0.56}}, {"fermi_level": "mid-gap", "reaction": "C_Si(0) + O_i(0) → C_Si–O_i(0)", "binding_eV": {"HSE06": 0.56}}, {"fermi_level": "the conduction band's bottom", "reaction": "C_Si(0) + O_i(0) → C_Si–O_i(0)", "binding_eV": {"HSE06": 0.56}}], "between_neutral_defects_in_HSE06": {"binding_eV": {"HSE06": 0.56}, "with_their_carriers_in_the_crystal": []}}, "stable_charges_in_HSE06": [0], "charge_transition_levels": [], "parts_alone": {"C_Si": {"stable_charges_in_HSE06": [0], "charge_transition_levels": []}, "O_i": {"stable_charges_in_HSE06": [0], "charge_transition_levels": []}}, "states": [{"method": "HSE06, with r²SCAN's change to the finer mesh in its energy", "charge": 0, "stable_for_fermi_levels_eV": [0.0, 1.14], "net_spin_μB": 0, "structure": "One C lies on a 4-fold site of Si, with 4 Si at 1.95 to 2.02 Å. One O lies between the sites, with 2 Si at 1.61 to 1.63 Å. Those two atoms are 2.76 Å apart. Of the host's other atoms, these have drawn apart: Si–Si from 2.36 to 3.19 Å.", "energy_eV": {"HSE06": -180.864}, "of_which_Kumagai_Oba_correction_eV": 0, "nearest_atoms": ["C 0.97 0.12 -0.97", "O -0.97 -0.12 0.97", "Si -0.09 -1.13 0.08", "Si -2.05 0.45 2.05", "Si 2.11 -1.00 -2.12", "Si 2.03 1.31 0.27", "Si -0.27 1.31 -2.03", "Si -0.54 1.66 3.33", "Si -3.34 1.65 0.54", "Si 0.95 -2.52 1.74", "Si -1.74 -2.52 -0.95"]}], "search": {"charges_tried": [-2, -1, 0, 1, 2], "r2SCAN_relaxations_in_the_small_cell": 355, "r2SCAN_relaxations_in_the_main_cell": 14, "HSE06_relaxations": 1}, "host_crystal": {"lattice": "relaxed in r²SCAN", "primitive_cell_Å": ["0.0000 2.7221 -2.7221", "-2.7221 -2.7221 0.0000", "0.0000 2.7221 2.7221"], "atoms_Å": ["Si -2.0415 0.6805 -2.0416", "Si -0.6805 2.0416 2.0416"], "static_permittivity_in_r2SCAN_xx_yy_zz": [11.7, 11.7, 11.7], "supercells": {"small": {"atoms": 64, "nearest_image_Å": 10.9}, "main": {"atoms": 216, "nearest_image_Å": 16.3, "matrix": [[-3, -6, -3], [-3, 0, 3], [-3, 0, -3]], "k_point": [0.23, -0.23, -0.25]}, "large": {"atoms": 512, "nearest_image_Å": 21.8}}}, "run_times": ["search of many r²SCAN relaxations, four at a time, in the small cell, 9 runs (64 to 65 atoms): 481 to 1,307 s each on 16 vCPUs (AMD EPYC).", "r²SCAN relaxation, in the main cell, 15 runs: 60 to 326 s each on 8 vCPUs (AMD EPYC).", "HSE06 band edges, in the primitive cell (2 atoms): 7 s on 32 vCPUs (AMD EPYC).", "r²SCAN band edges, in the primitive cell, 2 runs (2 atoms): 6 to 14 s each on 32 vCPUs (AMD EPYC).", "HSE06 relaxation, in the main cell, 2 runs: 7 to 9 s each on one H100.", "r²SCAN single point, in the main cell on 2×2×2 k-points, 7 runs: 87 to 306 s each on 16 vCPUs (AMD EPYC, Intel Xeon).", "r²SCAN single point, in the main cell: 49 s on 8 vCPUs (AMD EPYC).", "r²SCAN relaxation, in the large cell: 113 s on 32 vCPUs (AMD EPYC).", "r²SCAN relaxation, in the large cell: 9 s on one H100."]}